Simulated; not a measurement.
{"formula": "Y2IrPdGa4", "space_group": "Amm2", "property": "optical response and colour of a metal", "method": {"name": "r²SCAN", "program": "dft", "known_error": "In our tests on 21 metals, its reflectance near 633 nm missed the measured one by 4 percentage points in the median, but by 19 to 28 in copper, TiN and AuAl₂, and in an earlier test by 38 in VN."}, "notes": ["The spectrum is that of independent particles, without local fields or spin–orbit coupling. The free electrons' damping isn't calculated, but taken as 0.1 eV. The transitions between bands are smeared by 0.1 eV, and their lifetimes, which would smooth peaks and dips, are left out.", "A reflectance is a flat surface's at normal incidence, and the colour is that of its mirror reflection in daylight. They and ε are means over polarisations. The film is free-standing and has that mean ε, and the sunlight is AM1.5G. The sphere is far smaller than the wavelength, and a value for a range is a mean over photon energy.", "The lowest plasmon is taken as the first energy at which ε₁ rises through zero with an ε₂ under 2, or under 5 if that zero is sharp. The strongest peak of energy loss can lie far higher. Over 8 eV ε₁ often grazes zero, so the plasmon can be many eV wide, and another zero could have counted. Its energy hasn't been tested against measurement."], "values": {"unscreened_plasma_energy_of_free_electrons_eV": 4.28, "least_unscreened_plasma_energy_over_polarisations_eV": 3.59, "polarisation_of_plasmon_and_onset": "along b", "lowest_plasmon_eV": 14.26, "interband_onset_eV": null, "reflectance_percent": {"450 nm": 43, "550 nm": 50, "633 nm": 51, "650 nm": 51}, "permittivity_at_633_nm": {"ε1": -0.26, "ε2": 16}, "interband_ε2": {"0.5 eV": 50, "0.75 eV": 28, "1 eV": 19, "1.25 eV": 19, "1.5 eV": 26, "2 eV": 16, "3 eV": 13, "5 eV": 10}, "plasmonic_quality_−ε1/ε2_at_633_nm": 0.02, "colour_CIELAB": {"L*": 76, "a*": -1, "b*": 7, "C*": 7}, "sunlight_absorbed_by_an_opaque_piece_percent": 45, "daylight_through_a_10_nm_film_percent": 29, "width_of_hyperbolic_range_eV": 0.0, "absorption_of_a_small_sphere_in_water_um2_per_um3": {"400 to 700 nm": 18, "700 to 1350 nm": 6.1}, "mean_interband_ε2_from_800_to_2500_nm": 25}, "structure": {"cell": {"a": 6.622, "b": 4.336, "c": 10.167}, "sites": [["Y", "2a", 0, 0, 0], ["Y", "2b", 0.5, 0, 0.1666], ["Ir", "2a", 0, 0, 0.2872], ["Pd", "2b", 0.5, 0, 0.8794], ["Ga", "4c", 0.195, 0, 0.7158], ["Ga", "4c", 0.3045, 0, 0.4497]], "relaxed_in": "r²SCAN", "starting_structure": "a calculated one from the Open Quantum Materials Database"}, "ground_state": {"method": "r²SCAN", "program": "dft", "energy_above_hull_meV_per_atom": 9, "magnetic_order": "none"}, "notes_on_the_results": {"notes": ["The free electrons' plasma energy is 4.28 eV (3.6 along a, 5.0 along b and 4.1 along c). The plasmon is given for light polarised along b, where the crystal conducts best. That polarisation's ε₁ first rises through zero at 2.67 eV, but with an ε₂ of 8.2 that is too damped to count as a plasmon. The lowest zero that is sharp, or has little loss, is the plasmon at 14.26 eV.", "Up to 8 eV, the mean ε₂ of the transitions between bands has a local peak of 26 at 1.5 eV. For light polarised along b, the ε₂ of the transitions between bands is already over 1 at 0.3 eV, the lowest energy that is looked at, so no onset is given. A clear window, in which it stays under 1 just above the plasmon, is looked for only where the plasmon lies under 5 eV.", "At 633 nm, by axis, ε is −1.6 + 21i along a, −2.1 + 14i along b and 2.9 + 15i along c. Depending on the polarisation, it reflects 56% along a, 51% along b and 45% along c, a contrast of 10 points by the unrounded values.", "The absorption of a small sphere of it in water has no strong, clear peak between 0.5 and 5 eV, but rises to 50 μm² per μm³ by 5 eV. The sphere's plasmon needs ε₁ near −3.5 and a small ε₂.", "From 3.09 eV to 5.09 eV, ε₁ is negative for one polarisation and positive for another, and that is the widest of several such stretches. But to count as hyperbolic it has to be larger in size than ε₂ in both, and no such range is 0.05 eV wide. Within that stretch it comes nearest at 3.92 eV, where ε is −1.0 + 10i along a, 4.0 + 9.3i along b and −4.1 + 9.6i along c."]}, "run_times": {"this_property": ["r²SCAN single point with independent-particle optics (8 atoms, 480 k-points, 240-point k-mesh for the optics, 120 bands, k·p interpolation between the k-points): 2.0 min on 4 vCPUs (AMD EPYC)."]}}